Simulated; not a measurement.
{"formula": "VMoF6", "space_group": "R-3", "property": "shifts of the vibrations at Γ with pressure", "method": {"name": "harmonic modes at Γ, from force constants by displacements in r²SCAN+U, in cells with 2% less and more volume, with the shape and atoms relaxed, in the same magnetic order", "program": "The DFT code, with our own scripts for the modes and their slopes", "known_error": "We haven't tested a magnet's slopes against measurement, but in 14 insulators without moments, half of 62 measured slopes, all under 10 cm⁻¹ per GPa, were met within 0.4."}, "notes": ["A Grüneisen parameter is −d ln ν/d ln V, and a slope is that times the frequency over the bulk modulus, both at zero pressure and 0 K.", "In our tests, two codes' Grüneisen parameters differed by up to 0.15 for lines above 170 cm⁻¹, and mostly by up to 0.4 for those from 90 to 150, and none under 90 was compared. For a line near 90 cm⁻¹ that pressure softens fast, they were −5.9 and −4.4.", "Polar modes are taken at their transverse frequencies.", "The remaining notes are on the crystal's structure and ground state.", "The gap in r²SCAN+U may be too narrow, but a U on Mo or W can also open a gap in a crystal that is really a metal.", "r²SCAN+U can choose the wrong magnetic order, or give one to a crystal that really has none."], "values": {"highest_mode_slope_cm-1_per_GPa": -0.7, "highest_mode_gruneisen_parameter": -0.03, "least_gruneisen_parameter_of_modes_from_50_cm-1": -0.15, "modes": [{"frequency_cm-1": 132, "symmetry": "Eg", "allowed_in": "Raman", "gruneisen_parameter": 2.5, "slope_cm-1_per_GPa": 12.3, "kinetic_energy_and_motion": "F 100%"}, {"frequency_cm-1": 176, "symmetry": "Eu", "allowed_in": "infrared", "gruneisen_parameter": -0.15, "slope_cm-1_per_GPa": -0.9, "kinetic_energy_and_motion": "F 95%"}, {"frequency_cm-1": 217, "symmetry": "Au", "allowed_in": "infrared", "gruneisen_parameter": 0.26, "slope_cm-1_per_GPa": 2.0, "kinetic_energy_and_motion": "F 69%, Mo 30%"}, {"frequency_cm-1": 238, "symmetry": "Ag", "allowed_in": "Raman", "gruneisen_parameter": 1.1, "slope_cm-1_per_GPa": 9.5, "kinetic_energy_and_motion": "F 100%"}, {"frequency_cm-1": 242, "symmetry": "Eu", "allowed_in": "infrared", "gruneisen_parameter": 0.08, "slope_cm-1_per_GPa": 0.7, "kinetic_energy_and_motion": "F 42%, Mo 31%, V 26%"}, {"frequency_cm-1": 246, "symmetry": "Au", "allowed_in": "infrared", "gruneisen_parameter": 0.5, "slope_cm-1_per_GPa": 4.5, "kinetic_energy_and_motion": "F 73%, V 27%"}, {"frequency_cm-1": 254, "symmetry": "Ag", "allowed_in": "Raman", "gruneisen_parameter": 1.91, "slope_cm-1_per_GPa": 17.7, "kinetic_energy_and_motion": "F 100%"}, {"frequency_cm-1": 289, "symmetry": "Eg", "allowed_in": "Raman", "gruneisen_parameter": 0.89, "slope_cm-1_per_GPa": 9.4, "kinetic_energy_and_motion": "F 100%"}, {"frequency_cm-1": 396, "symmetry": "Au", "allowed_in": "infrared", "gruneisen_parameter": 0.85, "slope_cm-1_per_GPa": 12.3, "kinetic_energy_and_motion": "F 38%, V 33%, Mo 28%"}, {"frequency_cm-1": 400, "symmetry": "Eu", "allowed_in": "infrared", "gruneisen_parameter": 0.56, "slope_cm-1_per_GPa": 8.2, "kinetic_energy_and_motion": "F 44%, V 33%, Mo 23%"}, {"frequency_cm-1": 462, "symmetry": "Eg", "allowed_in": "Raman", "gruneisen_parameter": 0.25, "slope_cm-1_per_GPa": 4.2, "kinetic_energy_and_motion": "F 100%; stretches Mo–F and V–F"}, {"frequency_cm-1": 491, "symmetry": "Au", "allowed_in": "infrared", "gruneisen_parameter": 0.35, "slope_cm-1_per_GPa": 6.3, "kinetic_energy_and_motion": "F 76%, V 20%; stretches V–F and Mo–F"}, {"frequency_cm-1": 494, "symmetry": "Eu", "allowed_in": "infrared", "gruneisen_parameter": 0.29, "slope_cm-1_per_GPa": 5.3, "kinetic_energy_and_motion": "F 75%, V 21%; stretches V–F and Mo–F"}, {"frequency_cm-1": 603, "symmetry": "Ag", "allowed_in": "Raman", "gruneisen_parameter": -0.03, "slope_cm-1_per_GPa": -0.7, "kinetic_energy_and_motion": "F 100%; stretches Mo–F and V–F"}], "bulk_modulus_GPa": 27, "percent_change_of_axes_for_1_percent_of_volume": {"a": 0.54, "c": -0.07}}, "structure": {"cell": {"a": 5.121, "c": 13.947}, "sites": [["V", "3a", 0, 0, 0], ["Mo", "3b", 0, 0, 0.5], ["F", "18f", 0.0134, 0.3718, 0.748]], "relaxed_in": "r²SCAN+U (U = 1 eV on V and 2.7 eV on Mo)", "starting_structure": "a guess, made by putting other elements into another crystal's structure, and relaxing or resizing it with learned potentials"}, "ground_state": {"method": "r²SCAN+U", "program": "dft", "energy_above_hull_meV_per_atom": 0, "magnetic_order": "ferromagnetic"}, "notes_on_the_results": {"notes": ["A separate calculation of its harmonic spectrum, by frozen waves, found no imaginary mode at its own wavevectors."]}, "run_times": {"this_property": ["r²SCAN+U relaxation in a fixed cell, 5 runs (8 atoms, 432 k-points, spin-polarised): from 9 s (1 step) to 14 s (4 steps) on 16 vCPUs (AMD EPYC), summing to 61 s.", "r²SCAN+U finite-difference Γ-point phonons with their ground state, 3 runs (8 atoms, 162 k-points, spin-polarised): 69 s to 1.7 min each on 16 vCPUs (Intel Xeon), summing to 4.1 min.", "Together these used 82 vCPU-minutes."]}}